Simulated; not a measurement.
{"formula": "Cu2V2O7", "space_group": "Fdd2", "property": "orbital make-up of the electronic states", "method": {"name": "r²SCAN, with Löwdin's projections of the states", "program": "our DFT code", "known_error": "In our tests on 61 crystals, our DFT code and VASP agreed within 0.05 eV on a centre and 1 point on a share nine times in ten, but another choice of orbitals often changes a share by 10 to 60% of itself, and typically moves a centre by 0.1 eV, or by 0.3 for an early metal's d and 0.7 for a metal's p."}, "notes": ["Our DFT code projects the states on free atoms' orbitals, made orthogonal by Löwdin's method, and our own script averages over energy, so counts and shares are approximate.", "A shell's centre is the mean energy of the middle 80% of its filled states, over all its element's atoms, and its marks are the means around their 10% and 90% points. Its count includes its share of the bonds, so a formally empty shell has one too.", "What a shell has below the lowest energy that is counted, as in the 2s bands of N, O and F, is left out, so its count can be short.", "Energies are from the valence-band top, and states are counted down to −12 eV. A shell may have gaps between its marks, so its centre is a mean and needn't be a level. Weight in a distant band can pull a mark far out, and the centre too.", "The shares of the highest filled and the lowest empty state are means over any states that are degenerate with them. Those within 0.3 eV can differ, since a flatter band nearby can outweigh that state.", "The rest of the states lies in shells that aren't named, such as most elements' outer s, or in no orbital, as between the atoms. Most metals' empty p shells aren't projected on, so their neighbours' counts and shares take in part of that weight.", "The remaining notes are on the crystal's structure and ground state.", "A real form can lie above another if it is made at high pressure or temperature. DFT can also misrank two forms, as r²SCAN puts rutile above anatase, and hcp Co above bcc.", "r²SCAN can choose the wrong magnetic order, or give one to a crystal that really has none."], "caution": "The crystal's structure or ground state is in some doubt; see the notes after the results.", "structure": {"cell": {"a": 8.592, "b": 20.521, "c": 6.371}, "sites": [["Cu", "16b", 0.1185, 0.0851, 0], ["V", "16b", 0.0957, 0.3002, 0.7309], ["O", "8a", 0, 0, 0.3986], ["O", "16b", 0.0563, 0.248, 0.2714], ["O", "16b", 0.0586, 0.3563, 0.5279], ["O", "16b", 0.0988, 0.0883, 0.7035]], "relaxed_in": "r²SCAN", "starting_structure": "a measured one from the Crystallography Open Database"}, "values": {"filled_shells": {"Cu 3d": {"electrons_per_atom": 9.1, "centre_eV": -1.89, "lower_mark_eV": -4.7, "upper_mark_eV": -0.4}, "V 3d": {"electrons_per_atom": 2.9, "centre_eV": -3.86, "lower_mark_eV": -5.3, "upper_mark_eV": -1.3}, "O 2p": {"electrons_per_atom": 4.9, "centre_eV": -3.15, "lower_mark_eV": -5.2, "upper_mark_eV": -0.8}}, "shares_within_0.3_eV_of_the_valence_band_top_percent": {"O 2p": 48, "Cu 3d": 44, "V 3d": 5, "the rest": 3}, "shares_within_0.3_eV_of_the_conduction_band_bottom_percent": {"Cu 3d": 54, "O 2p": 24, "V 3d": 17, "the rest": 5}, "shares_of_the_highest_filled_state_percent": {"O 2p": 53, "Cu 3d": 40, "V 3d": 4, "the rest": 3}, "shares_of_the_lowest_empty_state_percent": {"Cu 3d": 51, "V 3d": 23, "O 2p": 21, "the rest": 5}}, "ground_state": {"method": "r²SCAN", "program": "our DFT code", "energy_above_hull_meV_per_atom": 8, "magnetic_order": "antiferromagnetic"}, "notes_on_the_results": {"notes": ["The remaining notes are on the crystal's structure and ground state.", "The crystal lies 8 meV per atom above another structure of this formula, a measured one (COD 9009357) in space group C2/c.", "Without a U, the gap in r²SCAN of a compound with moments on an open d shell can be several times too narrow."]}, "run_times": {"this_property": ["Our DFT code, r²SCAN single point with density of states (22 atoms, 5×5×5 k-mesh, 11×11×11 k-mesh for the density of states, spin-polarised): 3.7 min on 16 vCPUs (AMD EPYC)."]}}